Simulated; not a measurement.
{"material": "amorphous In₂Si₂O₇ on GaSb", "family": "amorphous insulators on silicon, germanium and other cubic channels", "design": {"channel": "GaSb", "host": "Si", "guest": "In", "share": 0.5, "nitrogen": 0}, "what": "one cell of amorphous In₂Si₂O₇", "formula": "In22O77Si22", "method": "Quenched from the melt with the learned potential PET-MAD, which also gave the vibrations, and relaxed with its cell in r²SCAN (our DFT code). The gap with vibrations is from one snapshot, so its difference from the gap at rest is noisy. A gap is at Γ. It passes over one filled level for every 20 anions, and up to as many empty ones that are spread over fewer than ten atoms. The optical permittivity is from r²SCAN in VASP.", "check_against_measurements": {"summary": "This method failed its check, against internal photoemission from one group on 12 channels and photoemission from seven groups on silicon. Between channels, a change in the insulator's conduction edge over the channel's valence edge was 0.68 eV off (root mean square), where 0.5 was allowed and predicting no change gives 0.70. A change of insulator was 0.69 eV off for electrons, against 0.64, and 0.87 for holes, against 0.92. Without silica, both were about twice as far off as predicting no change. Against internal photoemission, the conduction edges of insulators other than silica lay 0.5 eV too low on silicon, on average, and 0.5 eV too high on germanium. Barriers for holes were 0.7 eV too high on average, and Al₂O₃'s and HfO₂'s on silicon 0.9 to 2.3 eV too high. Nine of the alloy channels weren't compared, SiGe among them. The channel's gap, which the barrier for electrons subtracts, is unchecked, as are the density, the permittivity and the bonds.", "properties": {}}, "caveats": ["By our own rule, a cell is partly crystallised if its cations' strongest Bragg peak is over half a perfect crystal's. Glassy ones have 0.15 to 0.4 of it, and some lie between.", "The hybrid's gaps of these glasses can miss those of real films by about 2 eV either way. Silica's is 9.9 eV against a measured 8.9 (Afanas'ev and Stesmans, 2000)."], "quench_ps": 13.8, "partly_crystallised": false, "density_g_cm3": 4.096, "optical_permittivity_zz": 2.882, "gap_ev": {"r2scan": 2.463, "hse06": 3.578, "dielectric_dependent_pbe0": 5.307, "dielectric_dependent_pbe0_with_vibrations": 5.0}, "cations": {"In": {"anions_around": 5.136, "median_bond_angstrom": 2.143}, "Si": {"anions_around": 4.0, "median_bond_angstrom": 1.63}}, "largest_force_left_ev_angstrom": 0.051, "structure_from_learned_potential": {"lattice_angstrom": [[12.195, 0.0, 0.0], [0.0, 12.195, 0.0], [0.0, 0.0, 12.195]], "sites_fractional": [["In", 0.394, 0.9877, 0.2284], ["Si", 0.5311, 0.2492, 0.1444], ["O", 0.5773, 0.7739, 0.6271], ["In", 0.9788, 0.286, 0.3718], ["O", 0.7819, 0.1161, 0.7253], ["O", 0.6777, 0.504, 0.0602], ["O", 0.9136, 0.2896, 0.7966], ["Si", 0.1826, 0.66, 0.5248], ["Si", 0.594, 0.903, 0.6487], ["O", 0.0901, 0.6528, 0.4283], ["Si", 0.4409, 0.9202, 0.4687], ["O", 0.8385, 0.8324, 0.3078], ["In", 0.8588, 0.9974, 0.2553], ["O", 0.7417, 0.4827, 0.2547], ["O", 0.3528, 0.8086, 0.2268], ["O", 0.3878, 0.9287, 0.0647], ["In", 0.5879, 0.6696, 0.4743], ["O", 0.5318, 0.554, 0.5997], ["O", 0.8607, 0.8719, 0.1046], ["Si", 0.2471, 0.8719, 0.6067], ["O", 0.4613, 0.7159, 0.0636], ["O", 0.3099, 0.1799, 0.964], ["O", 0.345, 0.1869, 0.5303], ["O", 0.3401, 0.8242, 0.6867], ["O", 0.7629, 0.2963, 0.6318], ["Si", 0.1446, 0.7735, 0.9586], ["O", 0.9713, 0.1226, 0.9985], ["O", 0.8921, 0.0798, 0.4053], ["In", 0.6424, 0.4147, 0.6033], ["O", 0.9345, 0.5879, 0.6163], ["O", 0.2511, 0.3121, 0.2839], ["In", 0.9391, 0.9486, 0.9707], ["In", 0.6397, 0.6498, 0.7201], ["O", 0.3102, 0.5155, 0.307], ["O", 0.5202, 0.5942, 0.3365], ["In", 0.2523, 0.1722, 0.396], ["O", 0.7391, 0.6324, 0.5367], ["O", 0.3606, 0.3563, 0.6719], ["Si", 0.8468, 0.6833, 0.6016], ["Si", 0.0642, 0.0173, 0.6993], ["O", 0.0994, 0.4267, 0.3649], ["O", 0.0068, 0.0317, 0.1836], ["O", 0.9922, 0.0438, 0.5899], ["In", 0.0203, 0.4952, 0.5079], ["O", 0.4844, 0.8007, 0.4246], ["In", 0.0573, 0.2973, 0.7079], ["O", 0.4398, 0.3454, 0.1654], ["Si", 0.4187, 0.2897, 0.5666], ["O", 0.1778, 0.5445, 0.5919], ["O", 0.2684, 0.0945, 0.2492], ["O", 0.0973, 0.8967, 0.9685], ["O", 0.9865, 0.9407, 0.7744], ["O", 0.6489, 0.1325, 0.4264], ["Si", 0.2008, 0.4394, 0.2793], ["O", 0.3523, 0.6149, 0.7546], ["In", 0.4754, 0.4307, 0.3225], ["O", 0.5962, 0.2542, 0.0291], ["O", 0.1591, 0.4761, 0.1598], ["O", 0.0884, 0.1521, 0.4243], ["In", 0.0389, 0.5827, 0.1166], ["In", 0.3499, 0.2971, 0.8318], ["In", 0.8402, 0.9087, 0.6993], ["Si", 0.6957, 0.1812, 0.3155], ["O", 0.4912, 0.1732, 0.8417], ["Si", 0.7649, 0.4114, 0.3623], ["In", 0.1239, 0.1785, 0.9232], ["O", 0.2442, 0.7567, 0.0497], ["O", 0.1826, 0.9715, 0.6635], ["O", 0.6223, 0.8177, 0.9589], ["O", 0.6116, 0.0307, 0.9668], ["O", 0.4576, 0.01, 0.3749], ["O", 0.7863, 0.2786, 0.341], ["O", 0.9622, 0.2437, 0.2085], ["O", 0.7912, 0.9304, 0.8754], ["O", 0.0301, 0.3305, 0.5518], ["O", 0.3124, 0.6603, 0.4897], ["O", 0.7277, 0.0934, 0.2241], ["O", 0.8972, 0.7954, 0.5477], ["O", 0.0609, 0.9335, 0.4119], ["O", 0.8841, 0.4364, 0.4133], ["Si", 0.3593, 0.7979, 0.0926], ["O", 0.509, 0.3736, 0.8775], ["Si", 0.7774, 0.5398, 0.1391], ["Si", 0.5786, 0.2588, 0.8959], ["Si", 0.66, 0.9307, 0.898], ["O", 0.6987, 0.4941, 0.7479], ["O", 0.5445, 0.2631, 0.6036], ["Si", 0.8631, 0.7687, 0.1889], ["Si", 0.7983, 0.2463, 0.7533], ["O", 0.0908, 0.1312, 0.7625], ["O", 0.6996, 0.2784, 0.8454], ["O", 0.2074, 0.7571, 0.8412], ["O", 0.1777, 0.3168, 0.8321], ["O", 0.4586, 0.1348, 0.1345], ["O", 0.5985, 0.2586, 0.2572], ["O", 0.7951, 0.7351, 0.7177], ["O", 0.4133, 0.3898, 0.4768], ["O", 0.3089, 0.9123, 0.4957], ["In", 0.6879, 0.1374, 0.5823], ["In", 0.3578, 0.5263, 0.6117], ["O", 0.5008, 0.967, 0.5795], ["O", 0.5676, 0.6305, 0.8781], ["Si", 0.0127, 0.1517, 0.1304], ["O", 0.8954, 0.5022, 0.098], ["In", 0.3737, 0.6792, 0.3327], ["O", 0.0577, 0.6786, 0.9822], ["In", 0.2916, 0.2279, 0.1398], ["In", 0.4483, 0.0629, 0.9709], ["Si", 0.3277, 0.7385, 0.7885], ["In", 0.648, 0.4794, 0.9053], ["O", 0.1577, 0.7759, 0.5849], ["O", 0.4212, 0.7868, 0.8733], ["O", 0.5951, 0.9277, 0.7787], ["O", 0.7085, 0.9533, 0.6005], ["O", 0.9817, 0.7126, 0.2221], ["In", 0.985, 0.7857, 0.3982], ["O", 0.1325, 0.2025, 0.0896], ["O", 0.6517, 0.4227, 0.4321], ["Si", 0.0095, 0.0457, 0.4551], ["Si", 0.521, 0.7348, 0.9448], ["O", 0.775, 0.6742, 0.1587]]}, "structure_after_r2scan": {"lattice_angstrom": [[11.964, -0.087, -0.107], [-0.087, 12.119, -0.174], [-0.107, -0.174, 12.239]], "sites_fractional": [["In", 0.3826, 0.9874, 0.2197], ["Si", 0.5348, 0.243, 0.1518], ["O", 0.5679, 0.7803, 0.6328], ["In", 0.9811, 0.283, 0.3727], ["O", 0.7848, 0.1226, 0.7377], ["O", 0.6745, 0.5291, 0.0501], ["O", 0.9287, 0.2973, 0.7996], ["Si", 0.188, 0.6599, 0.5207], ["Si", 0.5877, 0.9107, 0.6561], ["O", 0.093, 0.657, 0.4223], ["Si", 0.4351, 0.9333, 0.4683], ["O", 0.8791, 0.8174, 0.3182], ["In", 0.8703, 0.9808, 0.2565], ["O", 0.7226, 0.4479, 0.2346], ["O", 0.3462, 0.8076, 0.2187], ["O", 0.3712, 0.926, 0.0563], ["In", 0.5851, 0.6851, 0.4787], ["O", 0.5375, 0.559, 0.5971], ["O", 0.8527, 0.8534, 0.1192], ["Si", 0.2452, 0.8779, 0.6112], ["O", 0.4641, 0.7182, 0.0624], ["O", 0.3292, 0.1981, 0.9639], ["O", 0.3441, 0.1853, 0.5314], ["O", 0.3391, 0.8319, 0.692], ["O", 0.7664, 0.2997, 0.6422], ["Si", 0.1353, 0.7422, 0.948], ["O", 0.938, 0.1333, 0.9955], ["O", 0.9096, 0.0827, 0.3955], ["In", 0.6494, 0.4207, 0.5996], ["O", 0.9419, 0.6096, 0.6077], ["O", 0.2613, 0.3072, 0.2826], ["In", 0.9337, 0.9446, 0.9934], ["In", 0.6338, 0.6564, 0.7271], ["O", 0.3091, 0.5171, 0.3056], ["O", 0.5205, 0.6011, 0.3422], ["In", 0.2677, 0.1606, 0.3853], ["O", 0.7427, 0.6511, 0.5312], ["O", 0.3571, 0.3553, 0.6772], ["Si", 0.846, 0.6997, 0.6086], ["Si", 0.0678, 0.0382, 0.7022], ["O", 0.1019, 0.4232, 0.3624], ["O", 0.0012, 0.0238, 0.1532], ["O", 0.9934, 0.0581, 0.5914], ["In", 0.0112, 0.5069, 0.4932], ["O", 0.4858, 0.8185, 0.4179], ["In", 0.0763, 0.3224, 0.6914], ["O", 0.454, 0.3479, 0.1745], ["Si", 0.4167, 0.2901, 0.5713], ["O", 0.1786, 0.5425, 0.5809], ["O", 0.2505, 0.0911, 0.232], ["O", 0.0675, 0.8519, 0.9706], ["O", 0.9902, 0.9732, 0.7851], ["O", 0.6593, 0.1154, 0.435], ["Si", 0.2035, 0.4313, 0.2763], ["O", 0.3472, 0.6171, 0.7426], ["In", 0.478, 0.4343, 0.3278], ["O", 0.6026, 0.2475, 0.0377], ["O", 0.1612, 0.45, 0.1525], ["O", 0.1037, 0.1659, 0.4372], ["In", 0.0413, 0.5564, 0.0983], ["In", 0.3409, 0.3114, 0.8405], ["In", 0.8395, 0.9256, 0.7171], ["Si", 0.7012, 0.1639, 0.3236], ["O", 0.5178, 0.1553, 0.8443], ["Si", 0.7592, 0.4026, 0.3519], ["In", 0.0548, 0.2264, 0.9057], ["O", 0.241, 0.7364, 0.0386], ["O", 0.1817, 0.9783, 0.6682], ["O", 0.6328, 0.7905, 0.9343], ["O", 0.6005, 0.9973, 0.995], ["O", 0.429, 0.0263, 0.3759], ["O", 0.7904, 0.269, 0.3506], ["O", 0.9709, 0.2367, 0.2109], ["O", 0.7895, 0.9339, 0.8874], ["O", 0.005, 0.3446, 0.5487], ["O", 0.319, 0.666, 0.4878], ["O", 0.7354, 0.0745, 0.2329], ["O", 0.8989, 0.8195, 0.5716], ["O", 0.0829, 0.9465, 0.4224], ["O", 0.8791, 0.4487, 0.3929], ["Si", 0.3528, 0.7937, 0.0836], ["O", 0.5104, 0.3657, 0.8842], ["Si", 0.7742, 0.527, 0.1396], ["Si", 0.5852, 0.2545, 0.9048], ["Si", 0.6557, 0.9197, 0.9056], ["O", 0.7064, 0.5029, 0.7451], ["O", 0.5471, 0.2683, 0.6048], ["Si", 0.8845, 0.7491, 0.1967], ["Si", 0.8039, 0.2537, 0.7625], ["O", 0.1064, 0.1578, 0.7538], ["O", 0.71, 0.2911, 0.8584], ["O", 0.1991, 0.754, 0.8316], ["O", 0.1675, 0.3486, 0.8363], ["O", 0.453, 0.1321, 0.1364], ["O", 0.601, 0.2355, 0.2662], ["O", 0.7913, 0.7428, 0.7255], ["O", 0.4109, 0.3913, 0.4829], ["O", 0.3046, 0.9145, 0.5005], ["In", 0.6807, 0.1399, 0.5941], ["In", 0.3617, 0.5244, 0.6035], ["O", 0.4995, 0.9785, 0.5812], ["O", 0.5449, 0.6109, 0.8704], ["Si", 0.0057, 0.1523, 0.1174], ["O", 0.8886, 0.4798, 0.0929], ["In", 0.3723, 0.6843, 0.3274], ["O", 0.0712, 0.6258, 0.9532], ["In", 0.2818, 0.2286, 0.1289], ["In", 0.4467, 0.0618, 0.969], ["Si", 0.3226, 0.739, 0.7847], ["In", 0.6527, 0.477, 0.8991], ["O", 0.1561, 0.7768, 0.5829], ["O", 0.4168, 0.7826, 0.8754], ["O", 0.5896, 0.9351, 0.7866], ["O", 0.706, 0.9591, 0.6124], ["O", 0.0066, 0.6981, 0.1888], ["In", 0.0018, 0.8009, 0.4389], ["O", 0.122, 0.2017, 0.062], ["O", 0.6489, 0.419, 0.4271], ["Si", 0.0237, 0.0583, 0.4608], ["Si", 0.5168, 0.7212, 0.9408], ["O", 0.7887, 0.6526, 0.1924]]}, "run_times": ["r²SCAN and HSE06 on the channel's crystal in our DFT code (8 atoms): 64 s on 16 vCPUs (AMD EPYC).", "melt, quench and vibrations of the glass with PET-MAD, 6 runs (121 atoms): 1,505 to 3,036 s each on 4 vCPUs (AMD EPYC, Intel Xeon).", "r²SCAN relaxation of the glass in our DFT code, 6 runs (121 atoms): 483 to 802 s each on 16 vCPUs (AMD EPYC, Intel Xeon).", "levels of the glass in our DFT code, once with HSE06 and twice with dielectric-dependent PBE0, 6 runs (121 atoms): 249 to 633 s each on 16 vCPUs (AMD EPYC, Intel Xeon).", "melt and quench of the insulator on the channel with PET-MAD, 10 runs (276 atoms): 669 to 1,914 s each on 16 vCPUs (AMD EPYC, Intel Xeon).", "r²SCAN relaxation of the stack in our DFT code, 10 runs (276 atoms): 491 to 1,558 s each on 16 vCPUs (AMD EPYC, Intel Xeon)."]}